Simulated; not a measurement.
{"formula": "Y2Sn", "space_group": "P-62m", "property": "electric field gradients and quadrupole couplings", "method": {"name": "r²SCAN", "program": "dft", "known_error": "In our tests on 74 crystals, none a known magnet or with a U, 83 quadrupole couplings lay typically 10% from the measured ones, but small ones can be far off, and in four salts with nearly degenerate d orbitals Fe's Mössbauer splittings were mostly 1.6 to 3 times too large."}, "notes": ["The gradients are for atoms at rest. Vzz is the tensor's principal value of largest size. A site's number counts its element's sites in the structure's order.", "Spin–orbit coupling is left out, which can move the gradients at and beside Sn. In our tests it moved some heavy elements' by next to nothing, and Bi's in Bi₂Se₃ by over half.", "The gradients are those of the magnetic state, whose order, uneven filling of the orbitals or slight distortion can give a site a gradient or an asymmetry that the structure's symmetry forbids. Where it makes a site's atoms differ, the largest is given.", "The remaining notes are on the crystal's structure and ground state.", "r²SCAN can give a metal moments that are too large, or that the real one lacks, and can choose the wrong order."], "caution": "Some of these results are doubtful; see the notes after them.", "values": {"sites": {"Y1": {"Vzz_1e21_V_per_m2": -0.93, "asymmetry": 0.1}, "Y2": {"Vzz_1e21_V_per_m2": -3.29, "asymmetry": 0.83}, "Sn1": {"Vzz_1e21_V_per_m2": -11.3, "asymmetry": 0.0, "Vzz_axis": "along c"}, "Sn2": {"Vzz_1e21_V_per_m2": 5.79, "asymmetry": 0.0, "Vzz_axis": "along c"}}}, "structure": {"cell": {"a": 8.271, "c": 4.458}, "sites": [["Y", "3f", 0.409, 0, 0], ["Y", "3g", 0.7449, 0, 0.5], ["Sn", "1a", 0, 0, 0], ["Sn", "2d", "1/3", "2/3", 0.5]], "relaxed_in": "r²SCAN", "starting_structure": "a calculated one from the Open Quantum Materials Database"}, "ground_state": {"method": "r²SCAN", "program": "dft", "energy_above_hull_meV_per_atom": 25, "magnetic_order": "ferromagnetic"}, "notes_on_the_results": {"notes": ["By Löwdin's projections, Sn1's p orbital along the axis of Vzz holds 1.14 electrons, and the two across it 1.12 each on average; Sn2's p orbital along the axis of Vzz holds 1.09 electrons, and the two across it 1.15 each on average. These counts move charge from anions to cations, so they compare only between sites with like neighbours, and to about 0.03 electron. In our tests an imbalance of under 0.2 electron followed the gradient poorly.", "At Y1 and Y2, a coarser mesh of k-points may change the gradient by up to a quarter, or by 0.04 × 10²¹ V/m² where it is small.", "Where the asymmetry is near 1, Vzz's sign and axis say little."]}, "run_times": {"this_property": ["r²SCAN single point with electric field gradients, 2 runs (9 atoms, spin-polarised): 80 s (896 k-points) and 2.8 min (1,800 k-points) on 16 vCPUs (Intel Xeon).", "r²SCAN single point (9 atoms, 396 k-points, spin-polarised): 3.6 min on 4 vCPUs (Intel Xeon).", "Together these used 80 vCPU-minutes."]}}